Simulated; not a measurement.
{"formula": "BiSI", "space_group": "Pnma", "property": "the band gap in LAK, TASK, mTASK or HLE17, semilocal stand-ins for a hybrid", "method": {"name": "a meta-GGA made for gaps, starting from the crystal as relaxed in r²SCAN+rVV10", "program": "VASP 6.6.1", "settings": {"functional": "HLE17"}, "run_in": "HLE17", "in_general": "Each meta-GGA is self-consistent on the ground state's structure and magnetic order, without spin–orbit coupling. In our tests against measured gaps, mean errors for s–p semiconductors and wide-gap insulators were: TASK +0.1 and −0.5 eV, mTASK +0.4 and +0.5, LAK −0.2 and −2.4, HLE17 −0.3 and −1.7, and r²SCAN −0.6 and −2.5. All were low for oxides with empty d shells, and TASK averaged −0.7 in oxides and fluorides. VASP gives the levels, and our own scripts find the band edges. Any check in GPAW calls Libxc through a wrapper of our own for LAK and HLE17, and makes some of its PAW files afresh.", "caveats": ["HLE17's authors scaled its exchange and correlation empirically, partly to match semiconductors' measured band gaps, and this crystal may have been among those used."]}, "structure": {"cell": {"a": 8.578, "b": 4.174, "c": 10.357}, "sites": [["Bi", "4c", 0.1298, 0.25, 0.1232], ["S", "4c", 0.3409, 0.25, 0.4521], ["I", "4c", 0.5094, 0.25, 0.8287]], "relaxed_in": "r²SCAN+rVV10", "starting_structure": "a measured one from the Crystallography Open Database"}, "values": {"band_gap_in_HLE17_in_eV": 2.23, "excess_of_the_least_direct_gap_over_the_band_gap_in_HLE17_in_eV": 0.02}, "notes_on_the_results": {"notes": ["Band gap in HLE17, by VASP, on the structure that r²SCAN+rVV10 gave: 2.23 eV, indirect, from a point near k = (0, 0.01, 0.41) to a point near k = (0.28, 0, 0.41). At their nearest, the two edges' k-points lie 0.20 Å⁻¹ apart. The least direct gap is 2.25 eV, at a point near k = (0.2, 0, 0.41). Here k is in the reciprocal axes of the conventional cell.", "Band gap in r²SCAN+rVV10 itself, by our DFT code in the ground state: 2.07 eV, indirect, from a point near k = (0, 0, 0.41) to a point near k = (0.25, 0, 0.42)."]}, "run_times": {"this_calculation": ["VASP, HLE17 ground state and band-edge search (12 atoms, 36 k-points): 9.9 min on 16 vCPUs (AMD EPYC)."]}}